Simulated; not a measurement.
{"formula": "CuAg2Au", "space_group": "P4mm", "property": "plasma frequency and Fermi velocity", "method": {"name": "r²SCAN", "program": "The DFT code and BoltzTraP2 26.3.1", "known_error": "In our tests on 28 metals, its plasma frequencies missed the measured ones by 13% in the median and were mostly too high, most of all in the magnets Fe and FeSn, at 1.7 and 2.6 times the measured."}, "notes": ["BoltzTraP2 interpolated the bands from 288 irreducible k-points. The sums over the Fermi surface are at 300 K, without spin–orbit coupling. The plasma frequency is Drude's, unscreened. All electrons are taken to have one mean free path λ, which isn't calculated. Correlations that make electrons heavier are left out."], "structure": {"cell": {"a": 2.889, "c": 7.619}, "sites": [["Cu", "1a", 0, 0, 0], ["Ag", "1a", 0, 0, 0.4995], ["Ag", "1b", 0.5, 0.5, 0.7706], ["Au", "1b", 0.5, 0.5, 0.2244]], "relaxed_in": "r²SCAN", "starting_structure": "a calculated one from the Alexandria database"}, "values": {"plasma_frequency_eV": 8.22, "rms_fermi_velocity_1e5_m_per_s": 12.4, "resistivity_times_mean_free_path_1e-16_ohm_m2": 9.33, "lowest_plasma_frequency_eV": 7.99, "highest_plasma_frequency_eV": 8.33, "resistivity_times_mean_free_path_along_best_axis_1e-16_ohm_m2": 8.92, "resistivity_times_mean_free_path_along_worst_axis_1e-16_ohm_m2": 10.3}, "ground_state": {"method": "r²SCAN", "program": "dft", "energy_above_hull_meV_per_atom": 50, "magnetic_order": "none"}, "notes_on_the_results": {"notes": ["The plasma frequency is 8.33 eV in the ab plane and 7.99 along c, with a root mean square of 8.22. On their own k-mesh, these sums have 0.27 states per eV and atom at the Fermi level.", "The resistivity times λ is 8.92 × 10⁻¹⁶ Ω m² in the ab plane and 10.3 along c, with a harmonic mean of 9.33."]}, "run_times": {"this_property": ["r²SCAN single point with band energies, 3 runs (4 atoms, 726 k-points): from 18 s (bands at 126 k-points) to 30 s (bands at 320 k-points) on 4 vCPUs, summing to 78 s.", "BoltzTraP2, band interpolation and Boltzmann transport, 2 runs (4 atoms, 4 bands): 10 s (126 irreducible k-points) and 11 s (288 irreducible k-points) on 4 vCPUs (Intel Xeon).", "Together these used 6.6 vCPU-minutes."]}}